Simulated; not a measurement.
{"formula": "Sc5ZrZn4", "space_group": "P4/mmm", "property": "phonon-limited electrical resistivity", "method": {"name": "Harmonic phonons and their coupling to the electrons by linear response in r²SCAN, without spin–orbit coupling, and then the Boltzmann equation, whose result our own script scales to the converged plasma energy", "program": "dft", "known_error": "In our tests it gave 0.35 to 1.6 times the measured resistivities of 37 compounds, and typically 0.85 times."}, "notes": ["The mesh of phonons stands for a supercell 13 Å wide. The electrons' smearing of 0.4 eV, with which the phonons were calculated, can hide a weak charge-density wave. For the sums over the Fermi surface, the phonons and their coupling were interpolated onto a much denser mesh.", "The resistivity that is given without an axis is the inverse of the conductivity's mean over directions, the mean free path is a mean too, and the plasma energy a root mean square.", "Spin fluctuations are left out, and if they are strong here they would add to the resistivity.", "In our tests on 20 superconductors, λ in r²SCAN was typically 1.5 times the value inferred from experiment."], "caution": "Some of these results are doubtful; see the notes after them.", "values": {"resistivity_300K_microohm_cm": 58, "resistivity_by_axis_300K_microohm_cm": {"a": 44, "c": 150}, "resistivity_rise_300K_percent_per_K": 0.36, "resistivity_77K_microohm_cm": 10, "resistivity_of_8nm_wire_along_best_of_three_axes_300K_microohm_cm": 52, "current_weighted_mean_free_path_300K_nm": 2.7, "drude_lifetime_300K_fs": 7.3, "electronic_thermal_conductivity_by_wiedemann_franz_300K_W_per_m_K": 13, "plasma_energy_eV": 3.4, "plasma_energy_by_axis_eV": {"a": 3.9, "c": 2.0}, "root_mean_square_fermi_speed_1e6_m_per_s": 0.33, "states_of_both_spins_at_fermi_level_per_eV_per_atom": 0.81, "electron_phonon_coupling_lambda": 0.51, "transport_electron_phonon_coupling": 0.61, "phonon_energy_below_which_half_of_the_transport_coupling_lies_meV": 13, "phonon_energy_below_which_half_of_the_resistivity_at_77K_lies_meV": 12}, "structure": {"cell": {"a": 3.297, "c": 18.029}, "sites": [["Sc", "1a", 0, 0, 0], ["Sc", "2g", 0, 0, 0.1868], ["Sc", "2g", 0, 0, 0.3767], ["Zr", "1d", 0.5, 0.5, 0.5], ["Zn", "2h", 0.5, 0.5, 0.0941], ["Zn", "2h", 0.5, 0.5, 0.2808]], "relaxed_in": "r²SCAN", "starting_structure": "a calculated one from the Alexandria database"}, "ground_state": {"method": "r²SCAN", "program": "dft", "energy_above_hull_meV_per_atom": 18, "magnetic_order": "none"}, "notes_on_the_results": {"notes": ["The density of states is averaged over much less than 0.1 eV, and a mean over that range differs from it.", "In μΩ cm, the resistivity is 1207 times the transport coupling, λ_tr, over the square of the plasma energy in eV, times 0.97 for how fully 300 K excites the phonons, and times 0.94 for the rest: the current favours the states that scatter least, and the bands change within kT of the Fermi level. The rise with temperature and the value at 77 K are by Ziman's formula, which at 77 K lay 10 to 80% above the full Boltzmann equation in our tests.", "The mean free path is so short that a real crystal's resistivity would begin to saturate, below the value given. The wire is a square one along a, the best of three directions at right angles, whose walls scatter every electron diffusely. Wires in other directions may differ: in our two tests on cubic metals, they gave up to 7% more in NiAl, and about twice as much in ReO₃.", "The mean free path isn't scaled to the converged plasma energy, and its convergence with the mesh for the Fermi surface wasn't checked. With an eighth of the points on the mesh for the Fermi surface, the resistivity comes out 1% lower, and changes by up to 3% along single directions, and the wire's differs by under 1%. The full mesh's density of states is within 3% of the converged one. The phonons' own mesh wasn't refined. At q = (0, 0, 0.5), q = (0.5, 0, 0.5) and q = (0.5, 0.5, 0.5) in the reciprocal axes of the cell that is given, where a distortion would double the primitive cell, the phonons are merely interpolated, so an instability there could be missed."]}, "run_times": {"this_property": ["r²SCAN single point, 2 runs (10 atoms): 10 s (50 k-points) and 12 s (484 k-points) on 4 vCPUs (Intel Xeon).", "r²SCAN relaxation (10 atoms, 196 k-points, 3 steps): 37 s on 4 vCPUs (Intel Xeon).", "r²SCAN DFPT electron–phonon coupling with its ground state, Boltzmann resistivity and Eliashberg equations (10 atoms, 432 k-points, 16-point q-mesh, 8,192-point fine k- and q-mesh): 18 min on 60 vCPUs (Intel Xeon).", "Together these used 18 vCPU-hours."]}}